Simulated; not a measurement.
{"formula": "Ag2CdI4", "space_group": "I-42m", "property": "piezoelectric response", "method": {"name": "r²SCAN+rVV10, from the Berry phases and stresses of strained cells, the Born charges and the vibrations at Γ, at 0 K, with the response to a field in r²SCAN", "program": "dft", "known_error": "In our tests of r²SCAN on three crystals like wurtzite, d₃₃ was 2 to 20% from the measured one, and a soft crystal's coefficients, or those whose electrons' and atoms' parts largely cancel, can be much further off."}, "notes": ["The coefficients are the independent ones of one domain, in Voigt's notation, with x along a and y in the plane of a and b. e is for a held strain, and d for a free crystal. Both change sign in the inverted crystal.", "The values leave out spin–orbit coupling.", "The remaining notes are on the crystal's structure and ground state.", "r²SCAN+rVV10 puts Cu's and Ag's filled d levels too high, so such a compound's gap is typically 1 to 2 eV too narrow, and can close.", "With spin–orbit coupling a gap in r²SCAN+rVV10 is usually too narrow, so it needn't be nearer the real one than the gap without."], "structure": {"cell": {"a": 6.386, "c": 12.574}, "sites": [["Ag", "4d", 0, 0.5, 0.25], ["Cd", "2a", 0, 0, 0], ["I", "8i", 0.2339, 0.2339, 0.384]], "relaxed_in": "r²SCAN+rVV10", "starting_structure": "a calculated one from the Materials Project"}, "values": {"largest_longitudinal_e_C_per_m2": 0.25, "largest_longitudinal_d_pC_per_N": 16.5, "largest_shear_d_pC_per_N": 34.2, "size_of_hydrostatic_d_pC_per_N": 0.0, "largest_longitudinal_g_mV_m_per_N": 261, "largest_thickness_coupling_k2_percent": 3.8, "largest_shear_thickness_coupling_k2_percent": 10.4, "largest_clamped_film_e31f_C_per_m2": 0.25, "largest_harvesting_figure_GPa": 1.0, "e_C_per_m2": {"e14": -0.21, "e36": -0.24}, "d_pC_per_N": {"d14": -25.7, "d36": -34.2}, "elastic_constants_GPa": {"C11": 21.8, "C12": 15.1, "C13": 16.9, "C33": 22.3, "C44": 8.2, "C66": 6.9}}, "ground_state": {"method": "r²SCAN+rVV10", "program": "dft", "energy_above_hull_meV_per_atom": 21, "magnetic_order": "none"}, "notes_on_the_results": {"notes": ["The longitudinal e is largest in size along (x, y, z) = (0.58, 0.58, 0.58), at −0.25 C/m². Of that, +0.33 comes from the electrons with the atoms held, and −0.58 from the atoms' shifts.", "A plate's most nearly longitudinal thickness vibration has a coupling k² of up to 3.8%, with the plate's normal along (x, y, z) = (0.59, 0.59, 0.56). Along it, the static permittivity with the cell held is 6.4, and the stiffness against stretching is 28 GPa. A shear thickness vibration's k² is up to 10.4%, with the normal along (x, y, z) = (0.73, 0.00, 0.69). Its motion is along (x, y, z) = (0.00, 1.00, 0.00), with an e of 0.22 C/m² in size and a stiffness at zero field of 7.5 GPa. The static permittivity along that normal is 6.5.", "In a film that its substrate holds in the plane, the transverse coefficient e₃₁,f, which is the charge on its faces for a stretch in the plane, is up to 0.25 C/m² in size, with the film's normal along (x, y, z) = (0.58, 0.58, 0.56). With that normal, e₃₁,f is +0.25 C/m² for a stretch along (x, y, z) = (0.71, −0.71, 0.00), against +0.24 for one across that. Of the +0.25, −0.32 comes from the electrons with the atoms held, and +0.57 from the atoms' shifts. The harvesting figure e₃₁,f²/ε is up to 1.0 GPa, with the normal along (x, y, z) = (0.59, 0.59, 0.56), where the film's relative permittivity is 6.7.", "In size, the largest longitudinal d is 16.5 pC/N, along (x, y, z) = (0.58, 0.58, 0.58). The largest voltage coefficient g of a plate with electrodes on its faces, which is d over the free crystal's permittivity, both along its normal, is 261 mV m/N, along (x, y, z) = (0.58, 0.58, 0.56). The largest shear coefficient of any cut is 34.2 pC/N in size, with the field along c, and the shear in the plane normal to the field. The crystal isn't polar, so an equal pressure on all sides gives no polarisation."]}, "run_times": {"this_property": ["r²SCAN+rVV10 finite-difference Γ-point phonons with their ground state (7 atoms, 75 k-points): 33 s on 16 vCPUs (AMD EPYC).", "r²SCAN DFPT permittivity and Born charges with their ground state (7 atoms, 75 k-points, further k-points of its own for the field's response): 17 s on 16 vCPUs (AMD EPYC).", "r²SCAN+rVV10 single point with Berry-phase polarisation, 5 runs (7 atoms, 4×4×4 k-mesh): 10 to 16 s each on 4 vCPUs (AMD EPYC), summing to 69 s.", "Together these used 18 vCPU-minutes."]}}